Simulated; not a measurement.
{"formula": "Ag5(PO4)Te", "space_group": "P4/nmm", "property": "lattice thermal conductivity", "of": {"temperature_K": 300}, "method": {"name": "the phonons' Boltzmann equation with three-phonon, four-phonon and isotope scattering, and wave-like tunnelling between branches, on forces from r²SCAN", "program": "The DFT code, phono3py 4.13 and FourPhonon 1.3, with our own scripts for the force constants", "known_error": "In our tests near 300 K, some in PBEsol, crystals that were too anharmonic for this method or had imaginary modes came out at 0.3 to 4 times the measured value."}, "notes": ["The crystal is taken as perfectly ordered, and any mixing of its elements on one kind of site, as in a solid solution, would usually lower the conductivity, and greatly if their masses differ widely.", "An element's sites are numbered in the order in which the structure lists them.", "Wavevectors q are in the reciprocal axes of the conventional cell.", "The values leave out spin–orbit coupling.", "The remaining notes are on the crystal's structure and ground state.", "r²SCAN puts Cu's and Ag's filled d levels too high, so such a compound's gap is typically 0.8 to 1.5 eV too narrow, and can close."], "caution": "Some of these results are doubtful; see the notes after them.", "values": {"conductivity_W_per_m_K": null}, "structure": {"origin_choice": 2, "cell": {"a": 6.986, "c": 7.387}, "sites": [["Ag", "2c", 0.25, 0.25, 0.0347], ["Ag", "8j", 0.0283, 0.0283, 0.2982], ["P", "2a", 0.75, 0.25, 0], ["O", "8i", 0.25, 0.5673, 0.8807], ["Te", "2c", 0.25, 0.25, 0.5112]], "relaxed_in": "r²SCAN", "starting_structure": "a calculated one from the Materials Project"}, "ground_state": {"method": "r²SCAN", "program": "dft", "energy_above_hull_meV_per_atom": 0, "magnetic_order": "none"}, "notes_on_the_results": {"notes": ["The conductivity isn't settled, since at 300 K the calculated widths of its phonons are on average 14.4% of their frequencies, and we trust this perturbation theory only up to 8%. Without four-phonon scattering, whose calculated rates are unsure once they are so high, the mean width would be 8.4%. The fitted force constants give no imaginary phonon.", "The solution itself came to 0.49 W/(m K), as a mean over directions. That and the figures below may be far off, and count as no values. In our tests, crystals that were too anharmonic mostly came out at 0.4 to 0.9 times their measured conductivities, but CuI at 4 times. The force constants were fitted to the forces in 62 randomly displaced supercells, with Born charges found by perturbation theory with r²SCAN.", "By direction, the solution came to 0.56 W/(m K) in the plane of a and b, and 0.35 along c.", "The heat capacity is 2.09 MJ/(m³ K). In displacements as large as classical thermal motion's, the cubic forces are 18% of the harmonic ones. The strongest bonds set that figure, which says little of a loosely held atom. Over all the modes, most of which carry little heat, the phonons' widths are on average 14.4% of their frequencies, and would be 8.4% without four-phonon scattering. Four-phonon collisions make 32% of the scattering of those that carry the heat.", "Half of the heat is carried by phonons below 57 cm⁻¹, and nine tenths below 527, in a spectrum that reaches 1017 and whose widest gap runs from 560 to 901. Half is carried by free paths of over 0.90 nm, in modes that hold 4.3% of the heat capacity. Half is carried by phonons that are faster than 1.3 km/s, and half by those that live longer than 1.1 ps. These medians follow whichever modes still carry the heat, so more scattering can raise them.", "By frequency, in steps of 100 cm⁻¹ from zero, the shares of the heat are 60, 17, 9, 0, 1 and 11%, with 2% above 600. By branch, counted from the lowest at each wavevector, the first 6 carry 12, 23, 6, 2, 1 and 2%, and the other 60 together 54%.", "These are the 8 modes with the largest shares of the heat on this mesh of 343 wavevectors, each with its number of equivalent wavevectors, its frequency, speed and lifetime, and their joint share: branch 2 at q = (1/7, 0, 0), ×4, 13 cm⁻¹, 1.9 km/s, 20 ps, 8.3%; branch 2 at q = (1/7, 0, 1/7), ×8, 18 cm⁻¹, 1.8 km/s, 6.5 ps, 4.2%; branch 3 at q = (0, 0, 1/7), ×2, 22 cm⁻¹, 3.3 km/s, 4.8 ps, 2.7%; branch 1 at q = (1/7, 0, 0), ×4, 13 cm⁻¹, 1.9 km/s, 5.9 ps, 2.3%; branch 3 at q = (1/7, 0, 0), ×4, 23 cm⁻¹, 3.1 km/s, 1.5 ps, 1.7%; branch 2 at q = (1/7, 1/7, 1/7), ×8, 18 cm⁻¹, 1.5 km/s, 4.4 ps, 1.6%; branch 1 at q = (1/7, 0, 1/7), ×8, 12 cm⁻¹, 1.3 km/s, 3.6 ps, 1.1%; branch 2 at q = (2/7, 0, 1/7), ×8, 28 cm⁻¹, 1.4 km/s, 3.3 ps, 1.1%. The modes nearest Γ also stand for the longer waves that the mesh misses, so their shares, and those of the lowest frequencies, depend on the mesh. The four-phonon rates are sampled at random, so the lifetime and share of a mode that is scattered mostly that way can be far off.", "It would be 32% higher without four-phonon scattering, the same with one isotope of each element, and the same by relaxation times. Tunnelling between modes gives 55% of it, or 0.27 W/(m K), which is left out of the shares of the heat above. Our own correction for the longest sound waves, which phono3py's mesh samples poorly, gives 5% of the conductivity. In grains of 100 nm, whose walls scatter every phonon, it is 0.48 W/(m K), or 98% as much. Of the heat in those grains, tunnelling aside, half is carried below 67 cm⁻¹ and nine tenths below 528, and the lowest three branches carry 38%. With the bulk crystal's tunnelling, the conductivity within such a grain is 0.55 W/(m K) along a, 0.55 along b and 0.35 along c. Tunnelling isn't calculated again for the mean values without four-phonon scattering, with one isotope of each element and in grains, but is held at 0.27 W/(m K).", "By the fitted force constants, the lowest optical mode at Γ is 30 cm⁻¹, moving the atoms mostly perpendicular to c, with 84% of its kinetic energy on Ag (84% on Ag2) and 10% on O; and the lowest mode of the waves that double the cell, at A, is 28 cm⁻¹, moving the atoms mostly perpendicular to c, with 88% of its kinetic energy on Ag (88% on Ag2). Under 40 cm⁻¹ the fit can be off by tens of cm⁻¹, and can hide a weak instability.", "At 300 K its phonons are strongly damped. Heat then also shifts their frequencies, which is left out, and can change the value by a third or more. The widths and the four-phonon share may be too high, and the conductivity too low, since the crystal has stiff bonds, with phonons up to 1017 cm⁻¹, and where such bonds swing, as in a molecular ion, this method can overstate four-phonon scattering.", "A separate calculation of its harmonic spectrum, by frozen waves, found no imaginary mode at its own wavevectors."]}, "run_times": {"this_property": ["Drawing of randomly displaced supercells: 2 s on 4 vCPUs (Intel Xeon).", "r²SCAN single point, 66 runs: from 15 s (66 atoms, 6 k-points) to 99 s (110 atoms, 9 k-points) on 16 vCPUs (AMD EPYC), summing to 42 min.", "r²SCAN DFPT permittivity and Born charges with their ground state (22 atoms, 5×5×5 k-mesh, 8×8×8 k-mesh for the density and further k-points of its own for the field's response): 5.2 min on 16 vCPUs (AMD EPYC).", "phono3py and FourPhonon, phonon Boltzmann transport with three-phonon scattering and randomly sampled four-phonon processes, after a fit of force constants to given forces (22 atoms, 343 three-phonon q-points): 5.6 min on 16 vCPUs (AMD EPYC).", "Together these used 14 vCPU-hours."]}}